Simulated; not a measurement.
{"formula": "Ca3Ga4O9", "space_group": "Cmm2", "property": "surface energy and band edges", "of": {"face": "(1 3 1)", "terminations": ["O, with GaO2 (out of Ga3O3) at 0.41 Å, Ca2GaO3 (out of Ca3Ga2O4) at 0.78 Å, half a plane of O at 1.02 Å, Ga (out of GaO) at 1.28 Å and O at 1.54 Å beneath it as cut", "O (out of GaO), with half a plane of O at 0.18 Å, CaGaO (out of Ca3Ga2O4) at 0.61 Å, Ga2O (out of Ga3O3) at 0.87 Å, O at 1.17 Å and Ca2O2 at 1.54 Å beneath it as cut"]}, "method": {"name": "r²SCAN on a slab", "program": "dft"}, "notes": ["The cut isn't flat, but goes round some atoms.", "The cut breaks 14.0 Ca–O (2.25 to 2.97 Å) and 4.1 Ga–O (1.83 to 1.95 Å) bonds per nm², for the two new faces together.", "The slab's two sides differ, so its energy and stress are their means, and any pair of numbers is in the order of the terminations.", "The slab is bare and stoichiometric. A learned potential (PET-OMat) chose its cut.", "The remaining notes are on the crystal's structure and ground state.", "The gap in r²SCAN is typically 20 to 30% too narrow, by our tests."], "caution": "Some of these results are doubtful; see the notes after them.", "values": {"mean_surface_energy_J_per_m2": null, "ionisation_energy_eV": null, "electron_affinity_eV": null}, "structure": {"cell": {"a": 14.347, "b": 16.776, "c": 5.308}, "sites": [["Ca", "2a", 0, 0, 0], ["Ca", "4d", 0.2401, 0, 0.0519], ["Ca", "4e", 0, 0.4022, 0.0957], ["Ca", "8f", 0.1295, 0.2097, 0.0382], ["Ga", "4d", 0.3878, 0, 0.612], ["Ga", "4e", 0, 0.2624, 0.5321], ["Ga", "8f", 0.1088, 0.0941, 0.5149], ["Ga", "8f", 0.2005, 0.3346, 0.565], ["O", "2b", 0, 0.5, 0.7801], ["O", "4c", 0.25, 0.25, 0.7611], ["O", "4d", 0.1021, 0, 0.343], ["O", "4d", 0.3914, 0, 0.2727], ["O", "4e", 0, 0.1543, 0.4039], ["O", "4e", 0, 0.2718, 0.8691], ["O", "8f", 0.1006, 0.3048, 0.3646], ["O", "8f", 0.1133, 0.0899, 0.8506], ["O", "8f", 0.1697, 0.4149, 0.7782], ["O", "8f", 0.207, 0.1393, 0.3413]], "relaxed_in": "r²SCAN", "starting_structure": "a measured one from the Crystallography Open Database", "slab": {"atoms": 240, "thickness_A": 18.6, "surface_cell": {"a": 12.25, "b": 15.3, "gamma": 113.5}}}, "ground_state": {"method": "r²SCAN", "program": "dft", "energy_above_hull_meV_per_atom": 0, "magnetic_order": "none"}, "notes_on_the_results": {"notes": ["As cut, the slab has an electric field inside, from a polar cut or from charge that passes between its sides, and it wasn't relaxed. Another termination of this face needn't have one. Such a field tilts a slab's levels, and makes its energy depend on its thickness. So its figures are unreliable, and none is given as a value."], "on_the_method": {"known_error": "None applies, since it gives no value."}}, "run_times": {"this_property": ["The learned potential PET-OMat, first guess at the structure, which DFT may not use (48 atoms): 12 s on 4 vCPUs (AMD EPYC).", "The learned potential PET-OMat, screening and relaxations of candidate slabs, 5 runs: from 2.0 min (at most 128 atoms, 1 face) to 13 min (at most 200 atoms, 8 faces) on 16 vCPUs, summing to 26 min.", "r²SCAN single point, 5 runs (cell with vacuum): from 9.7 min (240 atoms, 4 k-points) to 68 min (240 atoms, 20 k-points) on 32 vCPUs, summing to 2.9 h.", "r²SCAN single point, 15 runs: from 23 s (48 atoms, 28 k-points) to 19 min (144 atoms, 8 k-points, cell with vacuum) on 16 vCPUs, summing to 70 min.", "r²SCAN single point, 2 runs (48 atoms, 24 k-points): 39 to 40 s each on 4 vCPUs (AMD EPYC).", "r²SCAN relaxation in a fixed cell, 4 runs (cell with vacuum): from 4.7 min (96 atoms, 4 k-points, 7 steps) to 2.6 h (144 atoms, 8 k-points, 17 steps) on 16 vCPUs, summing to 4.4 h.", "r²SCAN single point with band energies, 2 runs (cell with vacuum): 27 min (144 atoms, 8 k-points, bands at 22 k-points) and 34 min (192 atoms, 4 k-points, bands at 12 k-points) on 16 vCPUs (AMD EPYC).", "r²SCAN single point with band energies (48 atoms, 12 k-points, bands at 1 k-point): 27 s on 4 vCPUs (AMD EPYC).", "HSE06 single point with band energies (48 atoms, 12 k-points, bands at 1 k-point): 2.5 min on 32 vCPUs (AMD EPYC).", "HSE06 single point (96 atoms, 4 k-points, cell with vacuum): 75 min on 32 vCPUs (AMD EPYC).", "Together these used 247 vCPU-hours.", "These runs were for 7 cuts of its faces together."]}}